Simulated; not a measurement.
{"formula": "TiSe", "space_group": "Pnma", "property": "magnetic ground state among collinear orders", "method": {"name": "r²SCAN", "program": "dft", "known_error": "On metals with no moment on V to Ni or in an f shell in our tests, it told rightly whether a magnet has a net moment or is an antiferromagnet in 4 of 7, gave moments to 7 of 18 that have no magnetic order, and made weak magnets' moments several times too large."}, "notes": ["The moments are spins alone, and a site's is that within a sphere whose radius is about 0.4 of its atom's shortest bond.", "A real form can lie above another if it is made at high pressure or temperature. DFT can also misrank two forms, as r²SCAN puts rutile above anatase, and hcp Co above bcc."], "caution": "Some of these results are doubtful; see the notes after them.", "values": {"magnetic_order": "antiferromagnetic", "kind_of_order_is_decided_in_this_method": true, "net_moment_μB_per_formula_unit": 0.0, "site_moments_μB": {"Ti": [0.22, -0.22]}, "list_of_orders": [{"order": "the ground state's order (spins opposed in none of the Ti–Ti pairs at 2.97 Å, all at 3.30 Å, all at 4.76 Å, all at 4.81 Å and all at 4.86 Å)", "energy_meV_per_magnetic_atom": -5.1}, {"order": "spins opposed in all of the Ti–Ti pairs at 4.76 Å and all at 4.86 Å (0.3 μB on only half of the Ti)", "energy_meV_per_magnetic_atom": -5.0}, {"order": "spins opposed in none of the Ti–Ti pairs at 2.97 Å, half at 3.30 Å, half at 4.76 Å, half at 4.81 Å and half at 4.86 Å (0.2 μB on only half of the Ti)", "energy_meV_per_magnetic_atom": -0.8}, {"order": "parallel spins", "energy_meV_per_magnetic_atom": 0}, {"order": "spins opposed in all of the Ti–Ti pairs at 2.97 Å, none at 3.30 Å, all at 4.76 Å, none at 4.81 Å and all at 4.86 Å", "energy_meV_per_magnetic_atom": 2.3}]}, "structure": {"cell": {"a": 6.44, "b": 3.496, "c": 6.241}, "sites": [["Ti", "4c", 0.0058, 0.25, 0.192], ["Se", "4c", 0.2164, 0.25, 0.5834]], "relaxed_in": "r²SCAN", "starting_structure": "a measured one from the Crystallography Open Database"}, "ground_state": {"method": "r²SCAN", "program": "dft", "energy_above_hull_meV_per_atom": 13}, "notes_on_the_results": {"notes": ["By their coarse meshes of k-points, the list's energies can be several meV off.", "The crystal lies 13 meV per atom above another structure of this formula, one built by analogy with a form of TiS, in space group P-6m2.", "Spins are parallel out to 2.97 Å, and opposed in all of the Ti–Ti pairs at 3.30 Å and in none at 3.50 Å. The spins form alternating (100) layers, 3.2 Å apart. DFT often gives a metal weak moments that the real one lacks, so this one's may not be real.", "This is the lowest state found from 14 collinear starts. The list's distances and energies, per Ti, are from rougher runs with fewer k-points, on the structure relaxed from parallel spins. With the full k-points, and relaxed only where that promised a gain, this state lies 4.9 meV per Ti below parallel spins. The list leaves out further states, from +2.4 up."]}}